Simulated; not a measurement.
{"material": "MgAgSb", "space_group": "P4/nmm (129)", "method": "Plane-wave PAW DFT in our DFT code, on a perfect, fully ordered crystal, which may really be disordered, or stable only at another pressure or temperature. The main method, r²SCAN, relaxed it at 0 K within its space group, and searched its primitive cell for a lower electronic or magnetic state. Its Fermi surface is in r²SCAN, PBEsol, LAK (the meta-GGA of Lebeda, Aschebrock and Kümmel), HSE06 and r²SCAN with spin–orbit coupling, all from that structure and any moments, with no further search. Spin–orbit coupling is left out unless it's named. The interpolated bands were cut into sheets at a row of energies, for a thermal mean at 295 K, and Chambers's formula was summed over the electrons' semiclassical orbits on them, without magnetic breakdown. Except in any section on phonons, the scattering isn't calculated. Every state is assumed to have either the same mean free path λ or the same relaxation time, whose size then cancels from the weak-field Hall coefficient.", "definitions": "The Hall tensor R is that of E = (R B) × J, and is negative for electrons. Its mean is a third of its trace. The Hall density is 1/|eR|, from that mean, and counts the carriers only for a single round pocket. ρλ is the resistivity times an equal path, and its mean is that of the mean conductivity. The Hall mobility is the size of the mean R over the mean resistivity, so in an anisotropic metal it mixes directions. It's left out where the anisotropy is extreme, or puts it above the mobility for every choice of axes. The ballistic conductance is per area of the named plane. x lies along a, y in the plane of a and b, and z at right angles to both.", "tests": "Our tests, as shares of a Hall tensor's largest component (or of 0.5e-10 m³/C, if that is more), for assumed scattering: in the main method, finer meshes and sheets moved about 4,000 metals' tensors at 0 K by a median 0.3%, about one in 100 by over 10%, and the worst by 56%. Our own sum over the triangles stands in for the orbits where the usual sheets failed, where ρλ differs over tenfold between directions, or where the tensors at 0 and 295 K lie very far apart. In PBEsol, VASP with BoltzTraP2 repeated 131 cells of up to 8 atoms within a median 2.5% for equal paths and 5% for equal times, though a tenth were over about 20% off, and the worst 73%. The finer settings moved the mean transverse magnetoresistance at 100 T nm by a median 0.3% of itself and up to 20%, where it's over 0.001%. HSE06's k-mesh is twice as coarse as the others', and neither it nor the phonons' meshes were tested.", "lab_check": "Our Hall coefficients missed their lab check, which was fixed beforehand for equal paths. In 15 nonmagnetic compounds at room temperature, two of them silicides and none an aluminide, the main method's differed from the measured ones by a median 59%, with one sign wrong, and 5 of 14 elements' signs were wrong too. For equal times the compounds' differed by 57%, with no sign wrong. With the phonons' own scattering they differed by 39%, with no sign wrong, in the 14 that gave a value. Most of the measurements are of films or were read off figures, and three doubtful ones were left out. Other studies of three of our worst misses, which we looked for only afterwards, differ from those used by up to tenfold and lie nearer to ours, so these figures may overstate our errors up to twofold.", "doubts": ["Some of these results are doubtful; see the notes after them."], "with_the_phonons'_scattering": "Its phonons weren't calculated, so its stability is unchecked too.", "Hall_coefficient_at_295_K_for_assumed_scattering_1e-10_m3_C": {"r²SCAN": {"equal_mean_free_paths": {"field along a": 13.5, "field along c": 4.78, "mean": 10.6}, "equal_relaxation_times": {"field along a": 16.0, "field along c": 4.11, "mean": 12.0}}, "PBEsol": {"equal_mean_free_paths": {"field along a": 6.29, "field along c": -1.88, "mean": 3.57}, "equal_relaxation_times": {"field along a": 10.2, "field along c": -5.38, "mean": 5.02}}, "LAK": {"equal_mean_free_paths": {"field along a": 9.69, "field along c": 4.88, "mean": 8.09}, "equal_relaxation_times": {"field along a": 8.39, "field along c": 2.59, "mean": 6.46}}, "HSE06": {"equal_mean_free_paths": {"field along a": 13.4, "field along c": 5.42, "mean": 10.8}, "equal_relaxation_times": {"field along a": 11.7, "field along c": 5.1, "mean": 9.5}}, "r²SCAN with spin–orbit coupling": {"equal_mean_free_paths": {"field along a": 12.7, "field along c": -2.24, "mean": 7.75}, "equal_relaxation_times": {"field along a": 12.1, "field along c": -7.69, "mean": 5.53}}}, "its_mean_for_equal_paths": {"sign": "All 5 methods with a value have it positive, though they share that assumption.", "range_across_methods_1e-10_m3_C": 7.23, "as_percent_of_their_mean_size": 89.0}, "from_that_mean": {"r²SCAN": {"sign": "as of holes", "Hall_density_1e22_per_cm3": 0.589, "Hall_density_per_atom": 0.131, "Hall_mobility_for_each_nm_of_path_cm2_V_s": 1.49}, "PBEsol": {"sign": "as of holes", "Hall_density_1e22_per_cm3": 1.75, "Hall_density_per_atom": 0.388, "Hall_mobility_for_each_nm_of_path_cm2_V_s": 0.745}, "LAK": {"sign": "as of holes", "Hall_density_1e22_per_cm3": 0.771, "Hall_density_per_atom": 0.171, "Hall_mobility_for_each_nm_of_path_cm2_V_s": 1.37}, "HSE06": {"sign": "as of holes", "Hall_density_1e22_per_cm3": 0.58, "Hall_density_per_atom": 0.129, "Hall_mobility_for_each_nm_of_path_cm2_V_s": 1.53}, "r²SCAN with spin–orbit coupling": {"sign": "as of holes", "Hall_density_1e22_per_cm3": 0.805, "Hall_density_per_atom": 0.179, "Hall_mobility_for_each_nm_of_path_cm2_V_s": 1.08}}, "by_band_in_r²SCAN_for_equal_paths": {"about": "The bands near the Fermi level, upwards in energy, but for those with next to no part. Two that a screw axis sticks together on a face of the zone count as one.", "bands": [{"percent_of_the_conductivity": 56.9, "part_of_the_mean_Hall_coefficient_1e-10_m3_C": 35.6}, {"percent_of_the_conductivity": 43.1, "part_of_the_mean_Hall_coefficient_1e-10_m3_C": -25.0}]}, "magnetoresistance": {"about": "The rise of the resistivity in a field, in % and to no finer than 0.001, for equal paths. It depends only on the field times the path. A mean is over fields and currents along x, y and z. These values have no lab check.", "transverse_mean": {"r²SCAN": {"100 T nm": 1.9, "1000 T nm": 85.0}, "PBEsol": {"100 T nm": 1.5, "1000 T nm": 61.0}, "LAK": {"100 T nm": 1.6, "1000 T nm": 74.0}, "HSE06": {"100 T nm": 1.8, "1000 T nm": 85.0}, "r²SCAN with spin–orbit coupling": {"100 T nm": 1.9, "1000 T nm": 83.0}}, "longitudinal_mean": {"r²SCAN": {"100 T nm": 0.25, "1000 T nm": 4.4}, "PBEsol": {"100 T nm": 0.31, "1000 T nm": 6.1}, "LAK": {"100 T nm": 0.22, "1000 T nm": 4.1}, "HSE06": {"100 T nm": 0.22, "1000 T nm": 4.1}, "r²SCAN with spin–orbit coupling": {"100 T nm": 0.17, "1000 T nm": 2.3}}, "in_r²SCAN_at_100_T_nm": {"field along x": {"current along x": 0.31, "current along y": 2.4, "current along z": 1.4}, "field along y": {"current along x": 2.4, "current along y": 0.31, "current along z": 1.4}, "field along z": {"current along x": 2.0, "current along y": 2.0, "current along z": 0.11}}}, "Fermi_surface": {"r²SCAN": {"rho_lambda_1e-16_ohm_m2": {"along a": 68.4, "along c": 76.6, "mean": 71.0}, "mean_speed_1e5_m_s": 6.31, "ballistic_conductance_1e15_S_m2": {"(001)": 0.0943, "(100)": 0.0993, "(110)": 0.109, "(101)": 0.106, "(111)": 0.111}}, "PBEsol": {"rho_lambda_1e-16_ohm_m2": {"along a": 44.8, "along c": 55.8, "mean": 47.9}, "mean_speed_1e5_m_s": 6.89, "ballistic_conductance_1e15_S_m2": {"(001)": 0.133, "(100)": 0.151, "(110)": 0.165, "(101)": 0.158, "(111)": 0.165}}, "LAK": {"rho_lambda_1e-16_ohm_m2": {"along a": 56.4, "along c": 64.6, "mean": 58.9}, "mean_speed_1e5_m_s": 6.81, "ballistic_conductance_1e15_S_m2": {"(001)": 0.112, "(100)": 0.12, "(110)": 0.132, "(101)": 0.128, "(111)": 0.133}}, "HSE06": {"rho_lambda_1e-16_ohm_m2": {"along a": 67.8, "along c": 75.8, "mean": 70.2}, "mean_speed_1e5_m_s": 6.93, "ballistic_conductance_1e15_S_m2": {"(001)": 0.0954, "(100)": 0.1, "(110)": 0.11, "(101)": 0.107, "(111)": 0.112}}, "r²SCAN with spin–orbit coupling": {"rho_lambda_1e-16_ohm_m2": {"along a": 69.3, "along c": 78.0, "mean": 72.0}, "mean_speed_1e5_m_s": 6.07, "ballistic_conductance_1e15_S_m2": {"(001)": 0.0929, "(100)": 0.0977, "(110)": 0.108, "(101)": 0.104, "(111)": 0.11}}}, "at_0_K": {"Hall_coefficient_1e-10_m3_C": {"r²SCAN": {"equal_mean_free_paths": {"field along a": 13.6, "field along c": 5.03, "mean": 10.7}, "equal_relaxation_times": {"field along a": 16.3, "field along c": 4.64, "mean": 12.4}}, "PBEsol": {"equal_mean_free_paths": {"field along a": 6.37, "field along c": -1.91, "mean": 3.62}, "equal_relaxation_times": {"field along a": 10.5, "field along c": -5.38, "mean": 5.23}}, "LAK": {"equal_mean_free_paths": {"field along a": 9.76, "field along c": 4.97, "mean": 8.16}, "equal_relaxation_times": {"field along a": 8.63, "field along c": 2.7, "mean": 6.65}}, "HSE06": {"equal_mean_free_paths": {"field along a": 13.5, "field along c": 5.54, "mean": 10.9}, "equal_relaxation_times": {"field along a": 12.0, "field along c": 5.33, "mean": 9.75}}, "r²SCAN with spin–orbit coupling": {"equal_mean_free_paths": {"field along a": 12.9, "field along c": -1.91, "mean": 7.96}, "equal_relaxation_times": {"field along a": 12.4, "field along c": -7.67, "mean": 5.74}}}, "largest_change_of_a_component_with_finer_meshes_and_sheets_in_r²SCAN": {"equal_mean_free_paths": {"1e-10_m3_C": 0.047, "percent_of_the_largest_component": 0.3}, "equal_relaxation_times": {"1e-10_m3_C": 0.038, "percent_of_the_largest_component": 0.2}}}, "copper_calculated_likewise": {"Hall_coefficient_at_295_K_1e-10_m3_C": {"with_the_phonons'_scattering": {"r²SCAN": -0.399, "PBEsol": -0.389, "RPBE": -0.477}, "equal_mean_free_paths": {"r²SCAN": -0.357, "PBEsol": -0.358, "LAK": -0.35, "HSE06": -0.375}, "equal_relaxation_times": {"r²SCAN": -0.452, "PBEsol": -0.453, "LAK": -0.444, "HSE06": -0.472}}, "transverse_magnetoresistance_at_100_T_nm_percent": {"r²SCAN": 0.027, "PBEsol": 0.027, "LAK": 0.027, "HSE06": 0.028}}, "structure_in_r²SCAN": {"conventional_cell": {"lengths_A": [4.3951, 4.3951, 6.895], "angles_deg": [90.0, 90.0, 90.0]}, "primitive_vectors_A": [[4.3951, 0.0, 0.0], [0.0, 4.3951, 0.0], [0.0, 0.0, 6.895]], "fractional_sites": [["Mg", 0.5, 0.0, 0.3042], ["Mg", 0.0, 0.5, 0.6958], ["Ag", 0.0, 0.0, 0.0], ["Ag", 0.5, 0.5, 0.0], ["Sb", 0.5, 0.0, 0.7215], ["Sb", 0.0, 0.5, 0.2785]]}, "notes_on_the_results": {"doubts": ["In r²SCAN its bands' parts of the mean Hall coefficient for equal paths nearly cancel, so unequal scattering could change even its sign."]}, "run_times": ["r²SCAN relaxation of the crystal, with a search for lower electronic states, in our DFT code (6 atoms): 81 s on 32 vCPUs (AMD EPYC 9755).", "r²SCAN Fermi sheets at 295 K, with their orbits in a magnetic field, in our DFT code (6 atoms): 37 s on 16 vCPUs (Intel Xeon).", "r²SCAN Fermi sheets at 0 K, with their orbits in a magnetic field, in our DFT code, 2 runs (6 atoms): 19 to 32 s each on 16 vCPUs (AMD EPYC, Intel Xeon).", "PBEsol Fermi sheets at 295 K, with their orbits in a magnetic field, in our DFT code (6 atoms): 34 s on 16 vCPUs (Intel Xeon).", "PBEsol Fermi sheets at 0 K, with their orbits in a magnetic field, in our DFT code (6 atoms): 8 s on 16 vCPUs (AMD EPYC).", "LAK Fermi sheets at 295 K, with their orbits in a magnetic field, in our DFT code (6 atoms): 31 s on 16 vCPUs (AMD EPYC).", "LAK Fermi sheets at 0 K, with their orbits in a magnetic field, in our DFT code (6 atoms): 16 s on 16 vCPUs (Intel Xeon).", "HSE06 Fermi sheets at 295 K, with their orbits in a magnetic field, in our DFT code (6 atoms): 44 s on 16 vCPUs (AMD EPYC).", "HSE06 Fermi sheets at 0 K, with their orbits in a magnetic field, in our DFT code (6 atoms): 29 s on 16 vCPUs (AMD EPYC).", "r²SCAN with spin–orbit coupling Fermi sheets at 295 K, with their orbits in a magnetic field, in our DFT code (6 atoms): 36 s on 16 vCPUs (AMD EPYC).", "r²SCAN with spin–orbit coupling Fermi sheets at 0 K, with their orbits in a magnetic field, in our DFT code (6 atoms): 69 s on 16 vCPUs (Intel Xeon)."]}